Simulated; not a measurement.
{"material": "amorphous Hf₀.₈La₀.₂O₁.₉ on GaN", "family": "amorphous insulators on GaN and silicon carbide", "design": {"channel": "GaN", "host": "Hf", "guest": "La", "share": 0.2, "nitrogen": 0}, "what": "band alignment of amorphous Hf₀.₈La₀.₂O₁.₉ on GaN(0001)", "method": "The line-up is the mean of 10 stacks in r²SCAN, and the insulator's edges are the median of 6 vibrating cells in dielectric-dependent PBE0. All were quenched with the learned potential PET-MAD. The channel's edges are HSE06's, with spin–orbit coupling. The code is our DFT code, but for the channel's lattice and spin–orbit shift and the permittivity, which are VASP's. The interfaces are abrupt, with no interlayer. A stack has a gap if r²SCAN gives it over 0.3 eV at its one k-point. The others are averaged in, and the barriers are unsound if they are the majority. The optical permittivity is from r²SCAN in VASP.", "check_against_measurements": {"summary": "Barriers for holes were compared with 18 photoemission values from three groups, mostly of simple oxides on GaN. A change of insulator within one group's values was 0.63 eV off, against 1.03 eV for predicting no change, but among the metal oxides alone it was hardly better than predicting no change. Barriers for electrons failed the same check (1.6 eV off, no better than no change), and oxynitrides, the interface's own dipole and the other properties are unchecked.", "properties": {"barrier for holes": {"bar": "missed, with an error in a change of 0.63 eV, where 0.5 was allowed and predicting no change gives 1.03", "least_change_taken_as_resolved": "0.65 eV"}}, "failed": {"barrier for electrons": "an error in a change of 1.63 eV, against a bar of 0.50 and 1.60 for predicting no change"}}, "known_limit": "Against 12 measured cases on GaN and SiC, ten of this method's conduction edges were within about 0.8 eV, as often high as low. MgO's was about 3 eV too low, and that of an oxide of Al and Ti 1.5 eV too high. So a change in the barrier for electrons between insulators was no better than predicting none.", "caveats": ["By our own rule, a cell is partly crystallised if its cations' strongest Bragg peak is over half a perfect crystal's. Glassy ones have 0.15 to 0.4 of it, and some lie between.", "The hybrid's gaps of these glasses can miss those of real films by about 2 eV either way. Silica's is 9.9 eV against a measured 8.9 (Afanas'ev and Stesmans, 2000), and MgO's barriers on GaN are 2.3 eV for holes and 0.1 for electrons, against a measured 1.2 and 2.8 (Supardan and colleagues, 2019)."], "against_photoemission": "This very pair wasn't compared. In the check's HfO₂ on GaN, the barrier for holes is 0.31 eV above the median of 2 series of measurements (whose values span 1.3 eV). This design may miss by another amount.", "percent_of_stacks_with_a_gap": 100.0, "channel_gap_ev": 3.154, "values": {"electron_barrier_ev": 1.919, "hole_barrier_ev": 1.144, "insulator_gap_ev": 6.217, "density_g_cm3": 8.178, "optical_permittivity": 4.008}, "standard_errors_of_sampling": {"electron_barrier_ev": 0.139, "hole_barrier_ev": 0.116, "insulator_gap_ev": 0.122, "density_g_cm3": 0.062, "optical_permittivity": 0.033}, "partly_crystallised_but_counted_with_the_rest": {"stacks": "0 of 10", "cells_of_the_glass": "0 of 6"}, "definitions": "The barrier for holes is the channel's valence edge less the insulator's, and that for electrons is the insulator's conduction edge less the channel's. By our own rule, the glass's valence edge passes over one filled level for every 20 anions, which in oxides usually puts it 0.2 to 0.7 eV under the highest, and with nitrogen can put it further. Its conduction edge passes over up to as many empty levels that are spread over fewer than ten atoms.", "run_times": ["r²SCAN and HSE06 on the channel's crystal in our DFT code (4 atoms): 11 s on 16 vCPUs (Intel Xeon).", "melt, quench and vibrations of the glass with PET-MAD, 6 runs (87 atoms): 775 to 842 s each on 4 vCPUs (Intel Xeon).", "r²SCAN relaxation of the glass in our DFT code, 6 runs (87 atoms): 113 to 552 s each on 16 vCPUs (AMD EPYC, Intel Xeon).", "levels of the glass in our DFT code, once with HSE06 and twice with dielectric-dependent PBE0, 6 runs (87 atoms): 281 to 565 s each on 16 vCPUs (AMD EPYC).", "melt and quench of the insulator on the channel with PET-MAD, 10 runs (293 atoms): 813 to 1,729 s each on 16 vCPUs (AMD EPYC, Intel Xeon).", "r²SCAN relaxation of the stack in our DFT code, 10 runs (383 atoms): 530 to 1,262 s each on 16 vCPUs (AMD EPYC, Intel Xeon)."]}